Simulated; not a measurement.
{"formula": "SrSc2O4", "space_group": "Pnma", "property": "point defect", "of": {"defect": "Sc on Sr's site"}, "method": {"name": "r²SCAN supercell at one k-point, searched from several starting structures in PBEsol, corrected for its size, and set against HSE06's band edges", "program": "VASP 6.6.1, with our DFT code for the band edges and the permittivity, and pydefect 0.10.1 for the correction"}, "notes": ["Charges from +1 to −1 were calculated, in a supercell of 84 atoms whose images lie 9.6 Å apart. There, at one mean-value k-point, away from Γ, VASP relaxed eleven defect structures with PBEsol, and then, with r²SCAN, the best at each charge that the defect held. A relaxation stops, often at its first step in the second functional, once it is predicted to gain under 4 meV more in the first or 8 meV in the second, and that gain is counted. One that runs out of steps may have up to 50 meV left. The size correction (after Kumagai and Oba) uses a static permittivity of 16 to 21 by axis.", "The remaining notes are on the crystal's structure and ground state.", "The gap in r²SCAN is typically 20 to 30% too narrow, by our tests."], "caution": "Some of these results are doubtful; see the notes after them.", "structure": {"cell": {"a": 9.696, "b": 3.186, "c": 11.295}, "sites": [["Sr", "4c", 0.2447, 0.25, 0.1537], ["Sc", "4c", 0.0697, 0.25, 0.39], ["Sc", "4c", 0.0787, 0.25, 0.8939], ["O", "4c", 0.0745, 0.25, 0.5737], ["O", "4c", 0.2925, 0.25, 0.8403], ["O", "4c", 0.3835, 0.25, 0.5205], ["O", "4c", 0.4782, 0.25, 0.2834]], "relaxed_in": "r²SCAN", "starting_structure": "a calculated one from the Alexandria database"}, "values": {"host_band_gap_eV": 5.15, "stable_charges": [1, 0], "further_charges_may_be_stable": true, "transition_levels": [{"charges": "+1/0", "above_valence_band_eV": null, "below_conduction_band_eV": null}], "formation_energy_with_fermi_level_at_valence_band_top_eV": {"+1": -2.96, "0": null}, "formation_energy_with_fermi_level_in_mid_gap_eV": -0.38, "growth_for_these_energies": {"favours_the_defect": "most", "chemical_potentials_from_elements_at_0_K_eV": {"Sc": -0.28, "Sr": 0.0}, "in_equilibrium_with": ["elemental Sr", "solid Sc₂O₃ from the Materials Project"]}, "opposite_growth": {"chemical_potentials_from_elements_at_0_K_eV": {"Sc": -8.14, "Sr": -4.85}, "in_equilibrium_with": ["O₂ gas at 1000 K and 1 bar", "solid SrO from the Materials Project"], "adds_to_formation_energy_eV": 3.01}, "unpaired_electrons": {"+1": 0, "0": 1}}, "ground_state": {"method": "r²SCAN", "program": "our DFT code", "energy_above_hull_meV_per_atom": 0, "magnetic_order": "none"}, "notes_on_the_results": {"notes": ["Aligned by the mean electrostatic potential, HSE06's valence-band top lies 0.71 eV below r²SCAN's, and its conduction-band bottom 0.43 eV above r²SCAN's, whose gap is 4.01 eV with the supercell's settings. Unless it is said below, a deep level stays put while those edges move, so its depth changes by that edge's shift.", "It isn't known whether the defect can turn negative.", "At a charge of +1, it has 7 O at 2.11 to 2.86 Å, where Sr had 8 O at 2.52 to 2.70 Å (of which 1 O is now 2.95 Å away), and lies 0.4 Å off the site. At a charge of 0 the defect has the localised electron. 84% of its orbital is on one Sc. The Sc's 7 bonds to O, of 2.11 to 2.86 Å, change by between −0.43 and +0.38 Å. The Sc moves 0.47 Å relative to those neighbours.", "The following capture's numbers are only for information, and aren't settled, since the energy of one of its two charges isn't. At a charge of 0 the defect can capture a hole from the valence-band top, which frees 4.00 eV. The atoms then move, by 3.5 amu^½ Å in mass-weighted distance, and give 1.02 eV to phonons, so the emission peaks at 2.98 eV. Of that relaxation, 0.34 eV is the correction for the cell's size, mostly for the ions' polarisation beyond it. The motion and its forces are only those within the cell. By the forces that set off that motion, the phonons' mean energy is 52 meV, and so the Huang–Rhys factor is 19. That makes the band 0.54 eV wide at half its height in the cold, and 0.62 eV at 300 K. The two states' parabolas cross 2.2 eV up, which is the classical barrier to capture without light. Any error in HSE06's gap passes into these energies.", "Where Sc has a partly filled d or f shell, its levels are less sure, since r²SCAN misplaces such a shell. At a charge of −1 the extra electrons spread widely from each of the search's usual starting structures that settled in PBEsol, whose conduction band lies too low. So four distorted starting structures were relaxed again at a k-point where that band lies 0.66 eV higher. None gave a settled structure with those electrons localised in the gap. A DX centre isn't ruled out.", "At a charge of 0 the electron settles deeply on Sc, whose empty d levels r²SCAN may put far too low, so that charge's energy and levels aren't settled.", "These numbers aren't settled, and are only for information. With the Fermi level at the valence-band top, the formation energy came out at 1.04 eV at a charge of 0. A localised carrier's energy is from an orbital of the distorted cell without it, and moves with its band edge from r²SCAN to HSE06. Counted from the valence-band top, the runs put the level (+1/0) at 4.00 eV.", "O₂ is taken as no richer than at 1000 K and 1 bar, and all else is at 0 K. With the Fermi level less than 2.96 eV above the valence-band top its energy is below zero, so it would form until it had pushed the Fermi level back.", "Only the nearest neighbours are listed, so longer bonds may be left out. HSE06 often makes so wide a gap too narrow, by a few tenths of an eV or, in the widest, by over 2 eV, so levels may lie further from one edge or both than is given, and one just inside the true gap may be missed. The edges' error also passes into the formation energies of charged states, and of those with a shallow or localised carrier.", "The remaining notes are on the crystal's structure and ground state.", "Only estimates put some other structures of this formula higher, so one may still be lower. They rest partly on a stored DFT result in ABINIT's r²SCAN, shifted by a fit to the scale of our DFT code's r²SCAN, and partly on a structure that a learned potential relaxed, and DFT didn't."], "on_the_method": {"known_error": "This sort of defect wasn't checked systematically, but donors' levels deeper than 0.1 eV were 0.4 eV from measured ones on average, and anion vacancies' 0.6 eV; formation energies were 0.5 eV off for Schottky and Frenkel pairs, nearly all in halides, and a like calculation of neutral oxygen vacancies was 0.8 eV off."}}, "run_times": {"this_property": ["Our DFT code, r²SCAN single point (28 atoms, 24 k-points): 12 s on 4 vCPUs (AMD EPYC).", "Our DFT code, HSE06 single point with band energies (28 atoms, 24 k-points, bands at 1 k-point): 1.9 min on 16 vCPUs (AMD EPYC).", "Our DFT code, r²SCAN single point with band energies (28 atoms, 81 k-points, bands at 4 k-points): 7 s on 16 vCPUs (AMD EPYC).", "Our DFT code, r²SCAN DFPT Γ-point phonons, permittivity and Born charges with their ground state (28 atoms, 24 k-points, further k-points of its own for the field's response): 60 s on 16 vCPUs (AMD EPYC).", "pydefect, finite-size charge corrections, 16 runs: 2 to 6 s each on 4 vCPUs (AMD EPYC), summing to 54 s.", "Its runs, timed or not, include those on the perfect crystal, and any on an element, but not those behind its hull of competing phases."]}}